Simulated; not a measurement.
{"series": "Binding of L, with a charge of −1, to give Fe(II) with 1 × L, at a net charge of +1", "what_changes": "the ligand L", "about": "These values are gathered from the members' own records, and the series may have further members that aren't given here. A pair of members is compared in the methods that have both. The methods disagree on it if two put it in opposite orders, each by more than any stated margin, and it's otherwise too close to tell if one is within that margin. Signs are counted likewise. A percentage is null where the mean size is within the margin. Agreement between methods doesn't show that they're right.", "quantities": [{"quantity": "log₁₀ K of binding, with 12 outer waters", "methods_and_checks": ["Single points in def2-TZVPD and SMD water, with any CCSD(T) in a local approximation (DLPNO) and near its basis limit, on B3LYP-D4's structures and vibrations of the lowest forms that a learned potential proposed, at 25 °C. Any CCSD(T) has ωB97M-V's outer waters. All methods share their arrangements, which scatter by about 6 kJ/mol a solute, so small differences between members may be chance. Against 553 binding constants that were measured, or follow from measured constants, ωB97M-V's values with 12 outer waters were 2.5 powers of ten off on average (50% of their mean size), with a mean error of +1.8. The other methods' average misses were: PBE0-D3(BJ) 3.3, r²SCAN-D4 2.9, CCSD(T) 2.5 (on 131). Between like-charged cases that differ only in the ion or the ligand, the 2741 changes were off by 67% of their measured mean size, and 92% of the 1754 of a power of ten or more had the right sign. Within one oxidation state, the 2708 changes were off by 67% of their measured mean size, and 92% of the 1736 of a power of ten or more had the right sign. The check of ωB97M-V, whose marks were 2 powers of ten, 50% and 85%, was missed."], "members": [{"member": "1,2,4-triazole, as C₂H₂N₃⁻", "note": "[Fe(H₂O)₆]²⁺ + C₂H₂N₃⁻ ⇌ [Fe(C₂H₂N₃)(H₂O)₅]⁺ + H₂O.", "ωB97M-V": 4.8, "PBE0-D3(BJ)": 5.5, "r²SCAN-D4": 5.3}, {"member": "5-aminotetrazolate, as CH₂N₅⁻", "note": "[Fe(H₂O)₆]²⁺ + CH₂N₅⁻ ⇌ [Fe(CH₂N₅)(H₂O)₅]⁺ + H₂O.", "ωB97M-V": 3.7, "PBE0-D3(BJ)": 4.1, "r²SCAN-D4": 4.5}, {"member": "acetate, as C₂H₃O₂⁻", "note": "[Fe(H₂O)₆]²⁺ + C₂H₃O₂⁻ ⇌ [Fe(C₂H₃O₂)(H₂O)₅]⁺ + H₂O.", "ωB97M-V": 2.7, "PBE0-D3(BJ)": 3.3, "r²SCAN-D4": 2.9}, {"member": "acetylacetonate, as C₅H₇O₂⁻", "note": "[Fe(H₂O)₆]²⁺ + C₅H₇O₂⁻ ⇌ [Fe(C₅H₇O₂)(H₂O)₄]⁺ + 2 H₂O.", "ωB97M-V": 9.5, "PBE0-D3(BJ)": 10.4, "r²SCAN-D4": 11.8}, {"member": "benzotriazole, as C₆H₄N₃⁻", "note": "[Fe(H₂O)₆]²⁺ + C₆H₄N₃⁻ ⇌ [Fe(C₆H₄N₃)(H₂O)₅]⁺ + H₂O.", "ωB97M-V": 4.0, "PBE0-D3(BJ)": 4.8, "r²SCAN-D4": 5.0}, {"member": "bromide, as Br⁻", "note": "[Fe(H₂O)₆]²⁺ + Br⁻ ⇌ [FeBr(H₂O)₅]⁺ + H₂O.", "ωB97M-V": 0.3, "PBE0-D3(BJ)": 1.1, "r²SCAN-D4": 0.4}, {"member": "chloride, as Cl⁻", "note": "[Fe(H₂O)₆]²⁺ + Cl⁻ ⇌ [FeCl(H₂O)₅]⁺ + H₂O.", "ωB97M-V": -0.9, "PBE0-D3(BJ)": -0.7, "r²SCAN-D4": -0.7}, {"member": "cyanide, as CN⁻", "note": "[Fe(H₂O)₆]²⁺ + CN⁻ ⇌ [Fe(CN)(H₂O)₅]⁺ + H₂O.", "ωB97M-V": 5.1, "PBE0-D3(BJ)": 5.9, "r²SCAN-D4": 7.1}, {"member": "fluoride, as F⁻", "note": "[Fe(H₂O)₆]²⁺ + F⁻ ⇌ [FeF(H₂O)₅]⁺ + H₂O.", "ωB97M-V": 4.2, "PBE0-D3(BJ)": 3.7, "r²SCAN-D4": 4.5}, {"member": "glycinate, as C₂H₄NO₂⁻", "note": "[Fe(H₂O)₆]²⁺ + C₂H₄NO₂⁻ ⇌ [Fe(C₂H₄NO₂)(H₂O)₄]⁺ + 2 H₂O.", "ωB97M-V": 4.8, "PBE0-D3(BJ)": 5.8, "r²SCAN-D4": 4.5}, {"member": "imidazole, as C₃H₃N₂⁻", "note": "[Fe(H₂O)₆]²⁺ + C₃H₃N₂⁻ ⇌ [Fe(C₃H₄N₂)(OH)(H₂O)₄]⁺ + H₂O.", "ωB97M-V": 10.7, "PBE0-D3(BJ)": 10.9, "r²SCAN-D4": 12.2}, {"member": "iodide, as I⁻", "note": "[Fe(H₂O)₆]²⁺ + I⁻ ⇌ [FeI(H₂O)₅]⁺ + H₂O.", "ωB97M-V": -1.5, "PBE0-D3(BJ)": -0.7, "r²SCAN-D4": -0.8}, {"member": "nitrate, as NO₃⁻", "note": "[Fe(H₂O)₆]²⁺ + NO₃⁻ ⇌ [Fe(NO₃)(H₂O)₅]⁺ + H₂O.", "ωB97M-V": -1.1, "PBE0-D3(BJ)": -0.9, "r²SCAN-D4": -0.8}, {"member": "pyrazole, as C₃H₃N₂⁻", "note": "[Fe(H₂O)₆]²⁺ + C₃H₃N₂⁻ ⇌ [Fe(C₃H₄N₂)(OH)(H₂O)₄]⁺ + H₂O.", "ωB97M-V": 10.0, "PBE0-D3(BJ)": 9.9, "r²SCAN-D4": 10.2}, {"member": "silicate, as H₃SiO₄⁻", "note": "[Fe(H₂O)₆]²⁺ + H₃SiO₄⁻ ⇌ [Fe(H₃SiO₄)(H₂O)₅]⁺ + H₂O.", "ωB97M-V": 3.8, "PBE0-D3(BJ)": 3.0, "r²SCAN-D4": 3.4}], "agreement": {"margin": 0.5, "all methods": {"on_each_member's_sign": {"agree": 14, "disagree": 0, "too_close_to_tell": 1}, "on_each_pair's_order": {"agree": 85, "disagree": 0, "too_close_to_tell": 20}}, "PBE0-D3(BJ) against ωB97M-V": {"on_each_member's_sign": {"agree": 14, "disagree": 0, "too_close_to_tell": 1}, "on_each_pair's_order": {"agree": 89, "disagree": 0, "too_close_to_tell": 16}, "mean_difference": 0.4, "mean_absolute_difference_as_percent_of_the_mean_size": 13.1, "mean_absolute_difference_in_changes_between_members_as_percent_of_their_mean_size": 13.4}, "r²SCAN-D4 against ωB97M-V": {"on_each_member's_sign": {"agree": 14, "disagree": 0, "too_close_to_tell": 1}, "on_each_pair's_order": {"agree": 86, "disagree": 0, "too_close_to_tell": 19}, "mean_difference": 0.627, "mean_absolute_difference_as_percent_of_the_mean_size": 16.1, "mean_absolute_difference_in_changes_between_members_as_percent_of_their_mean_size": 19.8}}}, {"quantity": "log₁₀ K of binding, with no outer waters", "methods_and_checks": ["Single points in def2-TZVPD and SMD water, with any CCSD(T) in a local approximation (DLPNO) and near its basis limit, on B3LYP-D4's structures and vibrations of the lowest forms that a learned potential proposed, at 25 °C. Each species' form was chosen by ωB97M-V, allowing for outer waters, and so needn't be its lowest without them, or in another method. Against 553 binding constants that were measured, or follow from measured constants, ωB97M-V's values with no outer waters were 9.3 powers of ten off on average (185% of their mean size), with a mean error of +9.3. The other methods' average misses were: PBE0-D3(BJ) 10.0, r²SCAN-D4 10.1, LC-ωPBE-D3(BJ) 10.4, CCSD(T) 9.1 (on 188). Between like-charged cases that differ only in the ion or the ligand, the 2741 changes were off by 121% of their measured mean size, and 93% of the 1754 of a power of ten or more had the right sign. Within one oxidation state, the 2708 changes were off by 120% of their measured mean size, and 93% of the 1736 of a power of ten or more had the right sign. The check of ωB97M-V, whose marks were 2 powers of ten, 50% and 85%, was missed."]}, {"quantity": "the product's shortest bond from the centre to that ligand, in Å", "methods_and_checks": ["B3LYP-D4 in C-PCM water, with no outer waters. Each species' form was chosen by ωB97M-V, allowing for outer waters, and so needn't be its lowest without them, or in another method."], "members": [{"member": "1,2,4-triazole, as C₂H₂N₃⁻", "note": "In [Fe(C₂H₂N₃)(H₂O)₅]⁺.", "B3LYP-D4": 2.089}, {"member": "5-aminotetrazolate, as CH₂N₅⁻", "note": "In [Fe(CH₂N₅)(H₂O)₅]⁺.", "B3LYP-D4": 2.1}, {"member": "acetate, as C₂H₃O₂⁻", "note": "In [Fe(C₂H₃O₂)(H₂O)₅]⁺.", "B3LYP-D4": 2.043}, {"member": "acetylacetonate, as C₅H₇O₂⁻", "note": "In [Fe(C₅H₇O₂)(H₂O)₄]⁺.", "B3LYP-D4": 2.035}, {"member": "benzotriazole, as C₆H₄N₃⁻", "note": "In [Fe(C₆H₄N₃)(H₂O)₅]⁺.", "B3LYP-D4": 2.137}, {"member": "bromide, as Br⁻", "note": "In [FeBr(H₂O)₅]⁺.", "B3LYP-D4": 2.53}, {"member": "chloride, as Cl⁻", "note": "In [FeCl(H₂O)₅]⁺.", "B3LYP-D4": 2.354}, {"member": "cyanide, as CN⁻", "note": "In [Fe(CN)(H₂O)₅]⁺.", "B3LYP-D4": 2.118}, {"member": "fluoride, as F⁻", "note": "In [FeF(H₂O)₅]⁺.", "B3LYP-D4": 1.92}, {"member": "glycinate, as C₂H₄NO₂⁻", "note": "In [Fe(C₂H₄NO₂)(H₂O)₄]⁺.", "B3LYP-D4": 2.059}, {"member": "imidazole, as C₃H₃N₂⁻", "note": "In [Fe(C₃H₄N₂)(OH)(H₂O)₄]⁺.", "B3LYP-D4": 2.139}, {"member": "iodide, as I⁻", "note": "In [FeI(H₂O)₅]⁺.", "B3LYP-D4": 2.817}, {"member": "nitrate, as NO₃⁻", "note": "In [Fe(NO₃)(H₂O)₅]⁺.", "B3LYP-D4": 2.176}, {"member": "pyrazole, as C₃H₃N₂⁻", "note": "In [Fe(C₃H₄N₂)(OH)(H₂O)₄]⁺.", "B3LYP-D4": 2.183}, {"member": "silicate, as H₃SiO₄⁻", "note": "In [Fe(H₃SiO₄)(H₂O)₅]⁺.", "B3LYP-D4": 1.969}]}]}